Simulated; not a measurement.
{"formula": "Ba(VO)2(HSeO3)2(SeO3)2", "space_group": "P2_1/c", "property": "refractive index and optical absorption", "method": {"name": "r²SCAN+U by independent particles, moved to HSE06's gap, without excitons, local fields, phonons or spin–orbit coupling", "program": "dft", "known_error": "We have no test on magnets, and in our tests on 54 other crystals with direct gaps over 1.2 eV, it missed the refractive index measured below the gap by 3% on average."}, "notes": ["In a magnet one shift for all transitions is crude, and those within an ion's own shell, which colour many such crystals, are missing.", "The onsets share the error of HSE06's gap. In our tests on seven magnetic oxides of Ti or V, HSE06's gap was 0.9 to 2.2 eV wider than the measured one.", "Coordinates of k are in the reciprocal axes of the conventional cell.", "The remaining notes are on the crystal's structure and ground state.", "r²SCAN+U can choose the wrong magnetic order, or give one to a crystal that really has none.", "A U can give moments to a compound with one d electron that really has none, as it does the metal SrVO₃, and VO₂, whose ions really pair."], "caution": "The crystal's structure or ground state is in some doubt; see the notes after the results.", "values": {"refractive_index_at_long_wavelengths": 1.88, "electronic_permittivity": 3.54, "refractive_index_at_589_nm": 1.92, "refractive_index_at_589_nm_by_polarisation": {"along b": 1.89, "nearly perpendicular to the bc plane": 1.9, "at 5° from c": 1.95}, "birefringence_at_long_wavelengths": 0.052, "birefringence_at_589_nm": 0.055, "abbe_number": 37, "onset_of_direct_absorption_at_1_per_μm_eV": 3.98, "onset_above_band_gap_eV": 0.26, "onset_of_direct_absorption_at_10_per_μm_eV": 5.38, "direct_absorption_at_589_nm_per_μm": 0, "efficiency_of_an_ideal_solar_cell_0.5_μm_thick_by_direct_absorption_percent": 0.1}, "structure": {"cell": {"a": 9.72, "b": 7.062, "c": 9.888, "beta": 116.5}, "sites": [["Ba", "2a", 0, 0, 0], ["V", "4e", 0.2053, 0.0248, 0.4463], ["H", "4e", 0.3731, 0.0834, 0.0563], ["Se", "4e", 0.1868, 0.0068, 0.7547], ["Se", "4e", 0.4432, 0.078, 0.3106], ["O", "4e", 0.0051, 0.5648, 0.2187], ["O", "4e", 0.1535, 0.1522, 0.6036], ["O", "4e", 0.195, 0.6896, 0.997], ["O", "4e", 0.2205, 0.1609, 0.8983], ["O", "4e", 0.2718, 0.5204, 0.7835], ["O", "4e", 0.4275, 0.0875, 0.583], ["O", "4e", 0.4447, 0.4961, 0.6423]], "relaxed_in": "r²SCAN+U (U = 1 eV on V)", "starting_structure": "a calculated one from the Materials Project"}, "ground_state": {"method": "r²SCAN+U", "program": "dft", "energy_above_hull_meV_per_atom": 0, "magnetic_order": "ferromagnetic", "kind_of_order_is_decided_in_this_method": false}, "notes_on_the_results": {"notes": ["Every transition is moved up by 1.61 eV, which makes the least direct gap 3.76 eV, as in HSE06. The band gap in HSE06 is 3.72 eV, and without phonons nothing is absorbed between the two.", "The transition across r²SCAN+U's least direct gap, at a point near k = (0.04, 0, −0.18), is forbidden or nearly so: its Kane energy 2|p|²/m is under 0.01 eV. The first transition at that point whose mean Kane energy is 1 eV or more lies 2.64 eV higher.", "The polarisations' onsets lie close together: their spread, from where one reaches 1 per μm to where all do, is 0.08 eV.", "Up to 11 eV, the mean ε₂, smoothed by 0.1 eV, has peaks of 0.14 at 4.1 eV, 0.96 at 5.5 eV and 5.1 at 7.8 eV.", "The remaining notes are on the crystal's structure and ground state.", "The magnetic order is undecided, since the lowest states are too close to rank with confidence.", "The gap depends on the order: in r²SCAN+U and on the same k-points, another state, with opposed spins and no net moment, has a gap that is 0.08 eV wider."]}, "run_times": {"this_property": ["HSE06 single point with band energies (46 atoms, 18 k-points, bands at 8 k-points, spin-polarised): 1.8 min on 32 vCPUs (AMD EPYC).", "r²SCAN+U single point with independent-particle optics (46 atoms, 72 k-points, 36-point k-mesh for the optics, 350 bands, k·p interpolation between the k-points, spin-polarised): 2.4 min on 16 vCPUs (AMD EPYC).", "r²SCAN+U single point with independent-particle optics (46 atoms, 72 k-points, 1 k-point for the optics, 94 empty bands, spin-polarised): 2.5 min on 16 vCPUs (AMD EPYC).", "Together these used 2.3 vCPU-hours."]}}